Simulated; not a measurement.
{"formula": "BaPd(SO4)2", "space_group": "C2/m", "property": "point defect", "of": {"defect": "F on O's site", "site": ["O", "4i", 0.3637, 0, 0.0317]}, "method": {"name": "HSE06 supercell at one k-point, with the atoms held where r²SCAN left them after a search in PBEsol, and corrected for its size", "program": "VASP 6.6.1, with our DFT code for the band gap and the permittivities, and pydefect 0.10.1 for the correction"}, "notes": ["The remaining notes are on the crystal's structure and ground state.", "In our tests on compounds of Rh, Ir, Pd, Pt or Au with oxygen or a halogen, the gap in r²SCAN was typically 30 to 50% narrower than HSE06's, which may itself be too wide."], "caution": "Some of these results are doubtful; see the notes after them.", "structure": {"cell": {"a": 10.408, "b": 5.069, "c": 8.14, "beta": 118.7}, "sites": [["Ba", "2a", 0, 0, 0], ["Pd", "2c", 0, 0, 0.5], ["S", "4i", 0.406, 0, 0.232], ["O", "4i", 0.285, 0, 0.2724], ["O", "4i", 0.3637, 0, 0.0317], ["O", "8j", 0.0027, 0.2606, 0.314]], "relaxed_in": "r²SCAN", "starting_structure": "a calculated one from the Alexandria database"}, "values": {"stable_charges": null, "transition_levels": null}, "ground_state": {"method": "r²SCAN", "program": "our DFT code", "energy_above_hull_meV_per_atom": 25, "magnetic_order": "none"}, "notes_on_the_results": {"notes": ["Charges from +1 to −1 were calculated, in a supercell of 48 atoms whose images lie 9.6 Å apart. There, at one mean-value k-point, away from Γ, VASP relaxed 13 defect structures with PBEsol, and then, with r²SCAN, the best at each charge that the defect held. A relaxation stops, often at its first step in the second functional, once it is predicted to gain under 4 meV more in the first or 8 meV in the second, and that gain is counted. One that runs out of steps may have up to 50 meV left. The size correction (after Kumagai and Oba) uses a static permittivity of 4.9 to 8.3 by axis. Of three sites it is on the one that is lowest at a charge of +1, by 0.09 and 0.52 eV in PBEsol. Its other charges were started only there, and on another site its levels may differ.", "VASP then ran HSE06 on three of the defect's structures and on the perfect cell, with the atoms held. Those are the states that were stable in r²SCAN or might become so, and the hybrid hasn't tested any other charge. The valence-band top is the perfect cell's highest level, moved by r²SCAN's step from its k-point to the true top, and the gap of 3.3 eV is HSE06's by our DFT code.", "Its levels in HSE06 aren't settled, since not every run finished soundly.", "Counting from the valence-band top, the study from r²SCAN's energies, in the same gap, has (+1/0) at 2.16 eV; (0/−1) at 2.22 eV.", "These further numbers aren't settled. By HSE06's own states, at +1 and −1, (+1/−1) lies 0.92 eV below the conduction-band bottom."], "on_the_method": {"known_error": "Twenty donors' levels were 0.13 eV from measured ones on average, but the eight deeper than 0.1 eV were 0.3 off and the worst 1.2."}}, "run_times": {"this_property": ["Our DFT code, r²SCAN single point (12 atoms, 60 k-points): 12 s on 4 vCPUs (Intel Xeon).", "Our DFT code, HSE06 single point with band energies (12 atoms, 60 k-points, bands at 2 k-points): 52 s on 16 vCPUs (Intel Xeon).", "Our DFT code, r²SCAN single point with band energies (12 atoms, 100 k-points, bands at 4 k-points): 12 s on 4 vCPUs (Intel Xeon).", "Our DFT code, r²SCAN DFPT Γ-point phonons, permittivity and Born charges with their ground state (12 atoms, 100 k-points, further k-points of its own for the field's response): 56 s on 16 vCPUs (Intel Xeon).", "pydefect, finite-size charge corrections, 14 runs: 2 to 3 s each on 4 vCPUs (AMD EPYC), summing to 33 s.", "Its runs, timed or not, include those on the perfect crystal, and the semilocal search for the defect's structures."]}}